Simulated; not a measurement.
{"formula": "Nb2OF8", "space_group": "P2/c", "property": "effective masses", "method": {"name": "r²SCAN+rVV10 without spin–orbit coupling or phonons, as the bare bands' conductivity masses, averaged over each edge's carriers at 300 K", "program": "The DFT code and BoltzTraP2 26.3.1"}, "notes": ["A carrier's mass is the harmonic mean over directions.", "The distance to the next band is the least at one k-point, among the states within 0.1 eV of the edge.", "A density-of-states mass gives the effective density of states at 300 K, and can lie under the conductivity mass where a band isn't parabolic.", "Values are capped at 50 mₑ. A heavier mass is only rough, and the interpolation's noise can make it far too light.", "Coordinates of k are in the reciprocal axes of the conventional cell.", "The remaining notes are on the crystal's structure and ground state.", "In a wide-gap oxide of Ti, V, Nb, Ta, Mo or W, the gap in r²SCAN+rVV10 is typically 0 to 15% below the measured edge of absorption, by our tests."], "caution": "Some of these results are doubtful; see the notes after them.", "structure": {"cell": {"a": 8.514, "b": 4.965, "c": 15.336, "beta": 105.94}, "sites": [["Nb", "4g", 0.036, 0.0937, 0.1538], ["Nb", "4g", 0.422, 0.2376, 0.6197], ["O", "4g", 0.2048, 0.06, 0.6277], ["F", "2e", 0, 0.8149, 0.25], ["F", "2f", 0.5, 0.9249, 0.25], ["F", "4g", 0.0197, 0.4261, 0.0987], ["F", "4g", 0.1374, 0.069, 0.9286], ["F", "4g", 0.1485, 0.2335, 0.2775], ["F", "4g", 0.3273, 0.3804, 0.5074], ["F", "4g", 0.3518, 0.5175, 0.682], ["F", "4g", 0.3656, 0.3508, 0.8595], ["F", "4g", 0.4642, 0.105, 0.081]], "relaxed_in": "r²SCAN+rVV10", "starting_structure": "a calculated one from the Materials Project"}, "values": {"electron_mass_mₑ": 18, "electron_masses_by_direction_mₑ": {"at 5° from a": 6.9, "at 5° from the normal to the ab plane": 40, "along b": "over 50"}, "electron_density_of_states_mass_mₑ": 15, "effective_density_of_conduction_states_at_300_K_per_cm3": 1.5e+21, "conduction_bottom_at": "zone-boundary point k = (0.5, 0, 0)", "distance_to_the_next_conduction_band_eV": 0.0, "hole_mass_mₑ": 36, "hole_masses_by_direction_mₑ": {"along b": 19, "at 22° from [101]": 40, "at 11° from [10−1]": "over 50"}, "hole_density_of_states_mass_mₑ": 20, "effective_density_of_valence_states_at_300_K_per_cm3": 2.2e+21, "valence_top_at": "zone-boundary point k = (0.5, 0.5, 0)", "distance_to_the_next_valence_band_eV": 0.0}, "ground_state": {"method": "r²SCAN+rVV10", "program": "dft", "energy_above_hull_meV_per_atom": 42, "magnetic_order": "none"}, "notes_on_the_results": {"notes": ["The conduction band comes within 0.02 eV of its bottom at the zone-boundary point k = (0.5, 0.5, 0) too.", "Electrons, whose edge lies at the zone-boundary point k = (0.5, 0, 0): 6.92 mₑ at 5° from a, 39.9 at 5° from the normal to the ab plane and 840 along b, with a harmonic mean of 17.6. Their band comes within 0.02 eV of that edge at the zone-boundary point k = (0.5, 0.5, 0), where the gap counts as direct. Their density-of-states mass, with all bands and valleys, is 15.0 mₑ. At the edge's own wavevector, the next band lies 0.04 eV higher. Among the states within 0.1 eV of the edge, that vertical distance falls to zero.", "Holes, whose edge lies at the zone-boundary point k = (0.5, 0.5, 0): 19.3 mₑ along b, 39.7 at 22° from [101] and 190 at 11° from [10−1], with a harmonic mean of 36.5. Their density-of-states mass, with all bands and valleys, is 19.8 mₑ. At the edge's own wavevector, the next band lies 0.02 eV lower. Among the states within 0.1 eV of the edge, that vertical distance falls to zero.", "The remaining notes are on the crystal's structure and ground state.", "The crystal's relaxation moved far from the starting structure."], "on_the_method": {"known_error": "We have no test on bands as narrow as its electrons' and holes', whose masses depend strongly on the functional, and whose real carriers often hop as small polarons."}}, "run_times": {"this_property": ["r²SCAN+rVV10 single point with band energies, 6 runs (44 atoms, 18 k-points): from 9 s (bands at 1 k-point) to 2.0 min (bands at 320 k-points) on 16 vCPUs (AMD EPYC), summing to 5.6 min.", "BoltzTraP2, band interpolation and Boltzmann transport (44 atoms, 19 bands, 238 irreducible k-points): 8 s on 4 vCPUs (AMD EPYC).", "Together these used 90 vCPU-minutes."]}}